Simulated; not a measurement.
{"formula": "MnNi4Sb", "space_group": "C2/m", "property": "altermagnetism and spin splitting", "method": {"name": "r²SCAN", "program": "dft", "known_error": "Its classing of a given order agreed with a second analysis for all 137 antiferromagnets in our tests, so it is as sure as the calculated order and structure."}, "notes": ["The values leave out spin–orbit coupling.", "The remaining notes are on the crystal's structure and ground state.", "r²SCAN can give a metal moments that are too large, or that the real one lacks, and can choose the wrong order."], "values": {"is_altermagnet": false, "largest_spin_moment_within_a_sphere_μB": 3.55}, "structure": {"cell": {"a": 8.127, "b": 3.558, "c": 5.444, "beta": 108.17}, "sites": [["Mn", "2a", 0, 0, 0], ["Ni", "4i", 0.3307, 0, 0.1528], ["Ni", "4i", 0.3331, 0, 0.682], ["Sb", "2c", 0, 0, 0.5]], "relaxed_in": "r²SCAN", "starting_structure": "a calculated one from the Alexandria database"}, "ground_state": {"method": "r²SCAN", "program": "dft", "energy_above_hull_meV_per_atom": 104, "magnetic_order": "antiferromagnetic"}, "notes_on_the_results": {"notes": ["In the calculated order, spins are parallel out to 3.56 Å, and opposed in all of the Mn–Mn pairs at 4.44 Å and in none at 5.44 Å. The real crystal's pattern can be another.", "It isn't an altermagnet, since a translation takes one spin's atoms to the other's, which makes the two spins' bands the same at every k-point. None of the orders that were searched is one."]}}